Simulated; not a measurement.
{"formula": "LaRh2Si2", "space_group": "I4/mmm", "property": "phonon-limited electrical resistivity", "method": {"name": "Harmonic phonons and their coupling to the electrons by linear response in r²SCAN, without spin–orbit coupling, and then the Boltzmann equation, whose result our own script scales to the converged plasma energy", "program": "dft", "known_error": "In our tests it gave 0.35 to 1.6 times the measured resistivities of 37 compounds, and typically 0.85 times."}, "notes": ["The mesh of phonons stands for a supercell 12 Å wide. The electrons' smearing of 0.4 eV, with which the phonons were calculated, can hide a weak charge-density wave. For the sums over the Fermi surface, the phonons and their coupling were interpolated onto a much denser mesh.", "The resistivity that is given without an axis is the inverse of the conductivity's mean over directions, the mean free path is a mean too, and the plasma energy a root mean square.", "In our tests on 20 superconductors, λ in r²SCAN was typically 1.5 times the value inferred from experiment."], "caution": "Some of these results are doubtful; see the notes after them.", "values": {"resistivity_300K_microohm_cm": 24, "resistivity_by_axis_300K_microohm_cm": {"a": 33, "c": 15}, "resistivity_rise_300K_percent_per_K": 0.38, "resistivity_77K_microohm_cm": 3.2, "resistivity_of_8nm_wire_along_best_of_three_axes_300K_microohm_cm": 24, "current_weighted_mean_free_path_300K_nm": 8.1, "drude_lifetime_300K_fs": 12, "electronic_thermal_conductivity_by_wiedemann_franz_300K_W_per_m_K": 31, "plasma_energy_eV": 4.1, "plasma_energy_by_axis_eV": {"a": 3.4, "c": 5.2}, "root_mean_square_fermi_speed_1e6_m_per_s": 0.47, "states_of_both_spins_at_fermi_level_per_eV_per_atom": 0.51, "electron_phonon_coupling_lambda": 0.43, "transport_electron_phonon_coupling": 0.41, "phonon_energy_below_which_half_of_the_transport_coupling_lies_meV": 19, "phonon_energy_below_which_half_of_the_resistivity_at_77K_lies_meV": 14}, "structure": {"cell": {"a": 4.12, "c": 10.382}, "sites": [["La", "2a", 0, 0, 0], ["Rh", "4d", 0, 0.5, 0.25], ["Si", "4e", 0, 0, 0.3695]], "relaxed_in": "r²SCAN", "starting_structure": "a calculated one from the Materials Project"}, "ground_state": {"method": "r²SCAN", "program": "dft", "energy_above_hull_meV_per_atom": 0, "magnetic_order": "none"}, "notes_on_the_results": {"notes": ["In μΩ cm, the resistivity is 1207 times the transport coupling, λ_tr, over the square of the plasma energy in eV, times 0.93 for how fully 300 K excites the phonons, and times 0.87 for the rest: the current favours the states that scatter least, and the bands change within kT of the Fermi level. The rise with temperature and the value at 77 K are by Ziman's formula, which at 77 K lay 10 to 80% above the full Boltzmann equation in our tests.", "The wire is a square one along c, the best of three directions at right angles, whose walls scatter every electron diffusely. Wires in other directions may differ: in our two tests on cubic metals, they gave up to 7% more in NiAl, and about twice as much in ReO₃.", "The mean free path isn't scaled to the converged plasma energy, and its convergence with the mesh for the Fermi surface wasn't checked. With an eighth of the points on the mesh for the Fermi surface, the resistivity comes out within 1%, and the wire's differs by under 1%. The full mesh's density of states is within 3% of the converged one. The phonons' own mesh wasn't refined. At q = (0.5, 0, 0.5) in the reciprocal axes of the cell that is given, where a distortion would double the primitive cell, the phonons are merely interpolated, so an instability there could be missed."]}, "run_times": {"this_property": ["r²SCAN single point, 2 runs (5 atoms): 5 s (128 k-points) and 10 s (972 k-points) on 4 vCPUs (AMD EPYC).", "r²SCAN relaxation (5 atoms, 512 k-points, 2 steps): 8 s on 4 vCPUs (AMD EPYC).", "r²SCAN DFPT electron–phonon coupling with its ground state, Boltzmann resistivity and Eliashberg equations (5 atoms, 432 k-points, 16-point q-mesh, 16,000-point fine k- and q-mesh): 53 min on 16 vCPUs (AMD EPYC).", "Together these used 14 vCPU-hours."]}}